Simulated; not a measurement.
{"title": "HCl breaking the last Si–O back bond of (*O)SiCl₃, on amorphous SiO₂ with 4.1 OH per nm² (after 2 HCl), at site 1", "sort": "cleavage of the last back bond", "process": "chemical etching, by neutral molecules or atoms in a vacuum, with no ions, light or solvent", "equation": "(*O)SiCl₃ + HCl(g) → *OH + SiCl₄(g)", "notation": "A star marks an atom that is bound to the rest of the solid, a dot a dangling bond, and (g) one molecule or atom in the gas.", "surface": "amorphous SiO₂ with 4.1 OH per nm². On the reacting Si atom, Cl took the place of OH. The surface had already been through (*O)₃SiCl + HCl(g) → (*O)₂SiCl₂ + *OH. Then came (*O)₂SiCl₂ + HCl(g) → (*O)SiCl₃ + *OH. Each earlier step gave the lowest such product that a search found, whatever its barrier. The values are those of this slab's site 1 alone, and a glass's other sites can differ widely, even with the same formula.", "molecules": ["HCl, hydrogen chloride"], "series": [{"series": "A molecule breaks one of a surface atom's bonds (the proton's relay: none; the surface: amorphous SiO₂ with 4.1 OH per nm²; the site: 1; the bond: to *O (a back bond); the atom's end groups: Cl₃; the atom's bonds to the solid: 1; the earlier steps: 2 × HCl)", "what_changes": "the etchant", "here": "HCl"}, {"series": "A molecule breaks one of a surface atom's bonds (the etchant: HCl; the surface: amorphous SiO₂ with 4.1 OH per nm²; the site: 1; the bond: to *O (a back bond); the atom's end groups: Cl₃; the atom's bonds to the solid: 1; the earlier steps: 2 × HCl)", "what_changes": "the proton's relay", "here": "none"}, {"series": "A molecule breaks one of a surface atom's bonds (the etchant: HCl; the proton's relay: none; the atom's end groups: Cl₃; the atom's bonds to the solid: 1; the earlier steps: 2 × HCl; the kind of bond: one to the solid)", "what_changes": "the surface and its site", "here": "amorphous SiO₂ with 4.1 OH per nm²; site 1; (*O)SiCl₃; bond to *O (a back bond)"}, {"series": "A molecule breaks one of a surface atom's bonds (the etchant: HCl; the proton's relay: none; the surface: amorphous SiO₂ with 4.1 OH per nm²; the site: 1; the atom's end groups at first: Cl; the kind of bond: one to the solid; the earlier steps' gas: HCl)", "what_changes": "the number of earlier steps on that atom", "here": "2, (*O)SiCl₃, bond to *O (a back bond)"}, {"series": "A molecule breaks one of a surface atom's bonds (the etchant: HX; the proton's relay: none; the surface: amorphous SiO₂ with 4.1 OH per nm²; the site: 1; the bond: to *O (a back bond); the atom's end groups: X₃; the atom's bonds to the solid: 1; the earlier steps: 2 × HX)", "what_changes": "the halogen X", "here": "Cl"}], "method": {"slab": "The slab was cut from a glass that the learned potential PET-MAD-S 1.6 quenched from the melt, and that r²SCAN+rVV10 relaxed to zero stress. Its lower part is held, and the cut bonds there are capped with H or OH. That potential chose which silanols to condense, and annealed the top, and r²SCAN+rVV10 then chose among several forms. For this record DFT relaxed all but the 34 held atoms of the slab's 104 (Si₂₉H₁₃O₅₉Cl₃), in a periodic cell of 12.05 by 12.04 Å at 91° (1.45 nm²) that is 27.5 Å high. The cell's sides and the held atoms' places were set beforehand, with our DFT code, another plane-wave PAW code.", "dft": "Plane-wave PAW DFT in VASP 6.6.1, with a cutoff of 500 eV, the Γ point alone, Gaussian smearing of 0.01 eV and a dipole correction. Each gas is one molecule in a box, at the same cutoff. The PAW datasets are VASP's Cl_h, H_GW, O_GW_new and Si, whose projectors are applied in real space on slabs. Structures were converged on r²SCAN+rVV10's own forces, to 0.03 eV/Å unless a doubt says otherwise, by our optimiser, in which a learned potential only chooses the next point. Each energy is then a single point from a fresh start, with its total moment held at a whole number. Where a closed shell on a slab had orbitals that polarise easily, or a narrow gap, a start with opposed moments was tried too, and a triplet if that won, if the gap was narrow or, in r²SCAN+rVV10, if one atom had filled and empty levels close together. A molecule with a small gap was tried at other total moments. Other methods began from r²SCAN+rVV10's moments, and on a slab kept an open shell's total. The lowest state is given, and that search can miss a lower one. The values in HSE06-D3(BJ), rev-vdW-DF2 and RPBE are such single points on r²SCAN+rVV10's structures, and not those methods' own minima or saddles. RPBE has no dispersion term, so can put a state that dispersion binds, as it does a large adsorbed molecule, far too high. Short launches in RPBE start each run, seed its spins, and print the charges of r²SCAN+rVV10's orbitals, which they then hold still. Their energies and forces, of which VASP can warn, aren't used. HSE06's exact exchange is on VASP's coarser grid (PRECFOCK = Fast), which by an estimate puts about 1% of such cases off by 0.02 to 0.05 eV, or over 10% of a small value.", "search": "Paths were searched with the potential PET-MAD (PET-MAD-S 1.6, learned from r²SCAN without spin), with D3(BJ) added. From 1 choice of reacting atoms it relaxed 240 poses with the bonds half made, tried to climb from 48 of them to saddles, and drove the bonds from 78 other starts, and found 0 paths. One of the lowest paths was then tried in DFT. A path, or another reaction altogether, may exist. Beside those counts, a second search from 40 new starts, with another learned potential, offered DFT one further path. The lowest product was also sought by a second search, from new starts.", "zero_point_terms": "They are harmonic, from the vibrations of 8 atoms at and around the reacting bonds, with all the others held. DFT's are from central differences of 0.03 Å, which soften the turning of an X–H, so that a free H₂'s or HF's reads up to about 200i cm⁻¹. "}, "known_errors": ["Where 17 saddles from the same search were set against experiments, mostly for small molecules on silicon and metals, r²SCAN+rVV10's energy from the gas was off by 0.38 eV on average (70% of their mean size), and too low in 16. Against seven measured activation energies of eliminations from silanes, halodisilanes and germanes in the gas, r²SCAN+rVV10 with zero-point terms was off by 0.18 eV on average (8%), and missed our mark on the changes between like reactions (0.28 eV off, or about 100% of their mean size). On those molecules ωB97M-V (7%) and CCSD(T) (5%) met our marks. The highest step of one atom's removal didn't predict the measured activation energies of eight whole etches of Si and SiO₂, and missed our mark. Three of those, all by halogens or their atoms, had a stage for which no path to a stable product was found, and the other five were off by 0.8 eV on average (about 80%). These checks, and any counts of repeated searches, are from calculations in our DFT code, another code. The quickest 26 of 28 steps that were searched afresh in both codes had the same sort of outcome, though in one a search found only a part of the path. Their r²SCAN+rVV10 barriers and other energies differed by a mean 0.018 eV (under 2%), and by at most 0.05 eV but for two reaction energies (0.13 and 0.28 eV), whose searches probably found different products. The other 2 weren't compared.", "In a random 44 steps with a whole barrier, a harder search from another seed moved that by a mean 0.04 eV (3%), and lowered no highest saddle by over 0.05 eV, but in two it found only a barrier 0.3 or 0.5 eV (5 or 48%) higher. Of eight with a partial or stray path, it lowered one by 1.05 eV (75% of those barriers' mean). Of 11 with no barrier, it gave a saddle in one. ", "Energies are electronic ones, extrapolated to no smearing, with no zero-point, thermal or entropy terms and no spin–orbit coupling. They hold for this slab and coverage, and the slab's size wasn't varied for this case.", "A surface that earlier steps prepared may not be in its lowest form. "], "doubts": ["This is one patch of 1.5 nm² of one glass, whose sites differ from each other and from other patches'. It has strained small rings, and hollows about 5 Å deep."], "reacting_bonds": {"mechanism_searched": "The reacting Si atom gains Cl, and the O atom from which it parts gains H.", "where_the_product's_search_began": "directly", "bonds_to_form": ["Si74–Cl105", "O78–H106"], "bonds_to_break": ["Cl105–H106", "Si74–O78"]}, "outcome": "No path for this step was found, so the barrier is unknown. The search ended thus: “It reacted in another way first.” The product is the lowest that a separate search with the potential found, relaxed by DFT.", "values": [{"quantity": "barrier", "definition": "No path was found.", "eV": null}, {"quantity": "adsorption energy"}, {"quantity": "reaction energy", "definition": "The energy of the products apart less that of the reactants apart. It's negative where the step releases energy.", "eV": {"r²SCAN+rVV10": 0.25, "HSE06-D3(BJ)": 0.29, "rev-vdW-DF2": 0.19, "RPBE": -0.12}, "agreement": "The slab's 3 methods with dispersion agree on the sign, and span 0.10 eV, or 40% of r²SCAN+rVV10's value. RPBE, without dispersion, has the opposite sign to r²SCAN+rVV10.", "zero_point_term_to_add_eV": {"r²SCAN+rVV10": 0.11}}], "states": {"about": "All of these are r²SCAN+rVV10's, unless a key names another method. An atom's number is its place in the cell, and a bonded neighbour is any atom within about 1.3 times the sum of the covalent radii, which at a saddle can be a mere contact. Energies count from the surface before the step, with any arriving gas far away. Stiff vibrations are the harmonic ones above 1300 cm⁻¹, of the atoms around the reacting bonds alone. A slab's gap and edges are those of the whole thin slab at its k-points, surface states and underside included, so they aren't the material's own. Where a molecule has no bound empty level, its LUMO is a state of its box. The dipole is the whole cell's, and is positive where its positive end is on top. Bader's charges are from VASP's smooth valence density, in basins that critic2 found, and in tests lay up to 0.23 e from those of our DFT code (about 6% of Si's, and 10% of H's). ", "in_order": [{"state": "the surface before the step", "is": "a minimum", "lengths_Å": {"Si74–O78": 1.61}, "bonded_neighbours_Å": {"Si74": "O78 1.61, Cl103 2.01, Cl101 2.03, Cl100 2.04", "O78": "Si74 1.61, Si71 1.64"}, "bader_charges_e": {"Si74": 3.01, "O78": -1.62}, "gap_eV": {"r²SCAN+rVV10": 6.41, "HSE06-D3(BJ)": 7.5}, "band_edges_from_the_vacuum_eV": {"r²SCAN+rVV10": {"highest_filled": -8.06, "lowest_empty": -1.65}, "HSE06-D3(BJ)": {"highest_filled": -9.0, "lowest_empty": -1.5}}, "dipole_e_Å": -0.24, "angles_deg": {"Si74–O78–Si71": 134}}, {"state": "the arriving gas", "is": "a molecule of HCl", "lengths_Å": {"Cl105–H106": 1.28}, "stiff_vibrations_per_cm": [2979], "bonded_neighbours_Å": {"Cl105": "H106 1.28", "H106": "Cl105 1.28"}, "bader_charges_e": {"Cl105": -0.3, "H106": 0.3}, "homo_lumo_gap_eV": {"r²SCAN+rVV10": 7.79, "HSE06-D3(BJ)": 8.3}}, {"state": "the adsorbed complex", "is": "a minimum off the path, the lowest that was found with the gas whole, which may lie at another site", "energy_eV": -0.33, "lengths_Å": {"Cl105–H106": 1.3, "H106–O80": 1.83, "Cl105–H93": 2.61}, "stiff_vibrations_per_cm": [2646], "bonded_neighbours_Å": {"O80": "Si75 1.64, Si79 1.66", "H93": "O92 0.97", "Cl105": "H106 1.30", "H106": "Cl105 1.30"}, "bader_charges_e": {"O80": -1.61, "H93": 0.66, "Cl105": -0.39, "H106": 0.37, "sum over the atoms from the gas": -0.01}, "gap_eV": {"r²SCAN+rVV10": 6.42, "HSE06-D3(BJ)": 7.4}, "dipole_e_Å": -0.5}, {"state": "the surface after the step", "is": "a minimum", "lengths_Å": {"O78–H106": 0.98}, "stiff_vibrations_per_cm": [3522], "bonded_neighbours_Å": {"O78": "H106 0.98, Si71 1.62", "H106": "O78 0.98"}, "bader_charges_e": {"O78": -1.51, "H106": 0.7}, "gap_eV": {"r²SCAN+rVV10": 6.45, "HSE06-D3(BJ)": 7.56}, "band_edges_from_the_vacuum_eV": {"r²SCAN+rVV10": {"highest_filled": -7.99, "lowest_empty": -1.54}, "HSE06-D3(BJ)": {"highest_filled": -8.95, "lowest_empty": -1.39}}, "dipole_e_Å": -0.18}, {"state": "the leaving gas", "is": "a molecule of SiCl₄", "lengths_Å": {"Si74–Cl105": 2.02}, "bonded_neighbours_Å": {"Si74": "Cl100 2.02, Cl105 2.02, Cl101 2.02, Cl103 2.02", "Cl105": "Si74 2.02"}, "bader_charges_e": {"Si74": 2.9, "Cl105": -0.73}, "homo_lumo_gap_eV": {"r²SCAN+rVV10": 7.12, "HSE06-D3(BJ)": 7.91}}]}, "structures": {"about": "Positions in Å of the reacting groups and the atoms that hold them, with the vacuum along +z. The minima and saddles are r²SCAN+rVV10's. The slab is periodic in its plane, so two bonded atoms may be printed a cell apart.", "the surface before the step": "Si71 10.81 0.31 14.53; Si74 9.53 0.64 17.22; O78 9.64 0.18 15.68; Cl100 11.05 -0.20 18.28; Cl101 9.73 2.66 17.37; Cl103 7.78 0.05 18.00", "the surface after the step": "Si71 10.62 0.26 14.55; O78 9.32 0.07 15.50; H106 8.51 0.59 15.35"}, "run_times": ["r²SCAN+rVV10 relaxation in VASP, with the learned potential PET-MAD choosing the steps (100 atoms): 1,256 s on 16 vCPUs (AMD EPYC).", "r²SCAN+rVV10 single point in VASP, after a rough start in RPBE, 21 runs (100 to 106 atoms): 184 to 778 s each on 32 vCPUs (AMD EPYC, Intel Xeon).", "search for the lowest product with the learned potential PET-MAD and D3(BJ), 3 runs (102 to 106 atoms): 629 to 858 s each on 16 vCPUs (AMD EPYC).", "r²SCAN+rVV10 relaxation in VASP, with the learned potential PET-MAD choosing the steps, 20 runs (100 to 106 atoms): 232 to 475 s each on 32 vCPUs (AMD EPYC, Intel Xeon).", "r²SCAN+rVV10 relaxation of a molecule in VASP, with the learned potential PET-MAD choosing the steps, 3 runs (2 to 5 atoms): 57 to 140 s each on 8 vCPUs (AMD EPYC).", "r²SCAN+rVV10 single point of a molecule in VASP, after a rough start in RPBE, 3 runs (2 to 5 atoms): 91 to 138 s each on 8 vCPUs (AMD EPYC).", "relaxations with the learned potential PET-MAD and D3(BJ) (104 atoms): 312 s on 8 vCPUs (Intel Xeon).", "search for the step's paths with the learned potential PET-MAD and D3(BJ), 2 runs (106 atoms): 8,583 to 19,599 s each on 16 vCPUs (AMD EPYC).", "starts for a second search with the learned potential PET-MAD and D3(BJ), 2 runs (106 atoms): 345 to 451 s each on 8 vCPUs (AMD EPYC).", "searches for saddles and their ends with a learned potential, and not DFT, 2 runs (106 atoms): 65 to 89 s each on one shared H100.", "single points on a second search's paths with the learned potential PET-MAD and D3(BJ), 2 runs (106 atoms): 100 s each on 4 vCPUs (AMD EPYC).", "r²SCAN+rVV10 search for saddles and their ends in VASP, with the learned potential PET-MAD choosing the steps, 2 runs (106 atoms): 5,097 to 7,025 s each on 32 vCPUs (AMD EPYC).", "first guesses at the step's saddles with the learned potential PET-MAD and D3(BJ) (106 atoms): 470 s on 16 vCPUs (AMD EPYC).", "relaxations with a learned potential, and not DFT (101 atoms): 59 s on one shared H100.", "checks of the proposed structures with the learned potential PET-MAD and D3(BJ) (106 atoms): 68 s on 8 vCPUs (AMD EPYC).", "rev-vdW-DF2 single point of a molecule in VASP, after a rough start in RPBE, 2 runs (2 to 5 atoms): 45 to 48 s each on 8 vCPUs (AMD EPYC).", "RPBE single point of a molecule in VASP, after a rough start in RPBE, 2 runs (2 to 5 atoms): 24 to 26 s each on 8 vCPUs (AMD EPYC).", "HSE06-D3(BJ) single point of a molecule in VASP, after a rough start in RPBE, 2 runs (2 to 5 atoms): 31 to 37 s each on 8 vCPUs (AMD EPYC).", "rev-vdW-DF2 single point in VASP, after a rough start in RPBE, 4 runs (101 to 106 atoms): 117 to 245 s each on 16 vCPUs (AMD EPYC, Intel Xeon).", "RPBE single point in VASP, after a rough start in RPBE, 4 runs (101 to 106 atoms): 142 to 180 s each on 16 vCPUs (AMD EPYC, Intel Xeon).", "HSE06-D3(BJ) single point in VASP, after a rough start in RPBE, 4 runs (101 to 106 atoms): 375 to 553 s each on 32 vCPUs (AMD EPYC, Intel Xeon).", "r²SCAN+rVV10 force constants by finite differences in VASP, 4 runs (101 to 106 atoms): 1,484 to 5,855 s each on 32 vCPUs (AMD EPYC, Intel Xeon).", "r²SCAN+rVV10 force constants by finite differences in VASP, 2 runs (2 to 5 atoms): 359 to 811 s each on 8 vCPUs (AMD EPYC)."]}